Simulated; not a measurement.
{"formula": "C20H14Co", "space_group": "P-1", "property": "relaxed structure and formation energy", "method": {"name": "r²SCAN+rVV10", "program": "dft", "known_error": "On molecular and organic crystals with hydrogen in our tests, none with a Hubbard U, it put 14 formation energies 0.1 eV per atom below their measured enthalpies, and made volumes 5% too small, on average. Its competing phases and elements may have used any of our builds. Put on one zero, their energies agreed within 0.13 meV per atom in nine of ten, but about one magnetic run in fifty ended in another state."}, "notes": ["The hull is built from a list of measured and predicted phases of these elements, in the same method. Most of those were relaxed by a learned potential and then loosely by DFT, which in a few left the potential's cell as it was.", "In our tests the cohesive energies of 22 transition metals missed by 0.4 eV per atom on average, and a compound carries its elements' errors in proportion.", "The formation energy leaves out zero-point energy, which matters with so much hydrogen.", "The cohesive energy is relative to free atoms, and not to free molecules.", "An organic compound can lie far above the hull and still keep, since its bonds change only over high barriers.", "The groups are judged by their atoms' distances, and leave out bonds to metals.", "A label such as C1 counts that element's sites, in the structure's order.", "Our list of phases has no other structure of this formula, so none was compared.", "Its gap is called direct or indirect in the zone of the magnetic cell, which is twice as large as the crystal's primitive cell and folds its bands.", "Without a U, the gap in r²SCAN+rVV10 of a compound with moments on an open d shell can be several times too narrow.", "r²SCAN+rVV10 can choose the wrong magnetic order, or give one to a crystal that really has none."], "structure": {"cell": {"a": 7.649, "b": 9.5, "c": 9.763, "alpha": 74.69, "beta": 74.93, "gamma": 71.76}, "sites": [["Co", "2i", 0.0611, 0.3149, 0.2461], ["C", "2i", 0.0259, 0.7819, 0.3809], ["C", "2i", 0.062, 0.8157, 0.2249], ["C", "2i", 0.0888, 0.1239, 0.85], ["C", "2i", 0.1412, 0.4958, 0.8299], ["C", "2i", 0.1492, 0.5065, 0.6818], ["C", "2i", 0.1663, 0.1808, 0.5453], ["C", "2i", 0.1732, 0.654, 0.6071], ["C", "2i", 0.1775, 0.6301, 0.8465], ["C", "2i", 0.1848, 0.7112, 0.4499], ["C", "2i", 0.2058, 0.7242, 0.7091], ["C", "2i", 0.2288, 0.2057, 0.3864], ["C", "2i", 0.2423, 0.1047, 0.2939], ["C", "2i", 0.2484, 0.7876, 0.1456], ["C", "2i", 0.2705, 0.0921, 0.7763], ["C", "2i", 0.3078, 0.1195, 0.6246], ["C", "2i", 0.3053, 0.1736, 0.1503], ["C", "2i", 0.3065, 0.3275, 0.2988], ["C", "2i", 0.3418, 0.3129, 0.1534], ["C", "2i", 0.364, 0.6859, 0.3669], ["C", "2i", 0.3971, 0.7252, 0.2153], ["H", "2i", 0.0568, 0.1048, 0.9674], ["H", "2i", 0.1155, 0.4027, 0.9168], ["H", "2i", 0.1248, 0.4262, 0.6334], ["H", "2i", 0.1827, 0.6524, 0.948], ["H", "2i", 0.1991, 0.0009, 0.3293], ["H", "2i", 0.2306, 0.8349, 0.685], ["H", "2i", 0.2712, 0.8174, 0.0282], ["H", "2i", 0.3238, 0.1296, 0.0546], ["H", "2i", 0.3165, 0.4213, 0.3366], ["H", "2i", 0.3871, 0.045, 0.8328], ["H", "2i", 0.3911, 0.3915, 0.0601], ["H", "2i", 0.4523, 0.0939, 0.5671], ["H", "2i", 0.4825, 0.6325, 0.421], ["H", "2i", 0.4597, 0.2967, 0.8443]], "relaxed_in": "r²SCAN+rVV10", "before_relaxation": {"source": "a measured one from the Crystallography Open Database", "space_group": "P-1", "cell": {"a": 7.729, "b": 9.632, "c": 9.909, "alpha": 74.6, "beta": 74.96, "gamma": 72.13}, "sites": [["Co", "2i", 0.0608, 0.3136, 0.2466], ["C", "2i", 0.0263, 0.7801, 0.3814], ["C", "2i", 0.0604, 0.8141, 0.2298], ["C", "2i", 0.0876, 0.126, 0.8453], ["C", "2i", 0.1439, 0.4993, 0.8272], ["C", "2i", 0.1471, 0.5089, 0.6824], ["C", "2i", 0.1651, 0.1814, 0.5441], ["C", "2i", 0.1724, 0.6536, 0.6059], ["C", "2i", 0.18, 0.6319, 0.8416], ["C", "2i", 0.1839, 0.71, 0.4506], ["C", "2i", 0.2062, 0.7234, 0.7055], ["C", "2i", 0.2273, 0.2057, 0.3869], ["C", "2i", 0.2413, 0.1053, 0.2968], ["C", "2i", 0.2463, 0.7857, 0.1501], ["C", "2i", 0.2675, 0.0925, 0.773], ["C", "2i", 0.303, 0.1212, 0.6241], ["C", "2i", 0.3044, 0.1719, 0.1561], ["C", "2i", 0.304, 0.3253, 0.2982], ["C", "2i", 0.3439, 0.308, 0.1564], ["C", "2i", 0.3603, 0.6846, 0.3676], ["C", "2i", 0.3929, 0.7243, 0.2183], ["H", "2i", 0.0622, 0.1089, 0.9466], ["H", "2i", 0.1216, 0.4185, 0.9028], ["H", "2i", 0.1348, 0.4339, 0.6423], ["H", "2i", 0.1852, 0.6539, 0.9282], ["H", "2i", 0.2128, 0.0113, 0.3275], ["H", "2i", 0.2402, 0.8149, 0.6829], ["H", "2i", 0.268, 0.8097, 0.0488], ["H", "2i", 0.3188, 0.1333, 0.0739], ["H", "2i", 0.3242, 0.4027, 0.3301], ["H", "2i", 0.3665, 0.0504, 0.8236], ["H", "2i", 0.3891, 0.3747, 0.0749], ["H", "2i", 0.4282, 0.0983, 0.5751], ["H", "2i", 0.4633, 0.6385, 0.4136], ["H", "2i", 0.4839, 0.2913, 0.8351]]}}, "values": {"formation_energy_eV_per_atom": 0.074, "energy_above_hull_meV_per_atom": 202, "cohesive_energy_eV_per_atom": 5.41, "band_gap_eV": 0.71, "gap_is_direct": true, "least_direct_gap_eV": 0.71, "density_g_per_cm3": 1.63, "volume_Å3_per_atom": 9.11, "magnetic_order": "antiferromagnetic", "kind_of_order_is_decided_in_this_method": true, "net_moment_μB_per_formula_unit": 0.0, "covalent_groups_of_non_metals_per_formula_unit": {"C20H14": 1}, "dimensions_of_bonding": 0, "is_polar": false, "nearest_neighbours_Å": {"C–H": 1.08, "C–C": 1.37, "Co–C": 1.98}, "neighbours": {"Co": "10 C at 1.98 to 2.12 Å", "C1, C2, C6 and C9": "3 C at 1.38 to 1.48 Å", "C3, C13, C14, C15, C19 and C20": "1 H at 1.08 to 1.09 Å and 2 C at 1.37 to 1.41 Å (C–C–C 120 to 122°)", "C4, C5, C8, C10, C12, C16, C17 and C18": "1 H at 1.08 Å, 2 C at 1.41 to 1.45 Å (C–C–C 107 to 109°) and 1 Co at 2.06 to 2.12 Å", "C7 and C11": "3 C at 1.44 to 1.48 Å and 1 Co at 1.98 Å", "H1, H2, H3, H4, H5, H6, H7, H8, H9, H10, H11, H12, H13 and H14": "1 C at 1.08 to 1.09 Å"}, "lowest_mixture_of_other_formulas": [{"formula": "CH4", "space_group": "I-43m", "share_of_atoms": 0.5, "formation_energy_eV_per_atom": -0.258, "structure_is_from": "the Materials Project"}, {"formula": "C", "share_of_atoms": 0.471}, {"formula": "Co", "share_of_atoms": 0.029}], "energy_above_that_mixture_meV_per_atom": 202}, "measured": ["Measured at 100 K: a = 7.729 Å, b = 9.632 Å, c = 9.909 Å, α = 74.60°, β = 74.96° and γ = 72.13° (Pagels et al., Organometallics, 2011; COD 4064280). The relaxed volume is 4.0% smaller. In the measured cell, the relaxed fractional coordinates put every atom but H within 0.06 Å of its measured place, and every H within 0.20 Å. A measured place of H is often rough, above all where it was found with X-rays, which hardly see H and put it too near the atom that it is bonded to."], "notes_on_the_results": {"notes": ["DFT reaches this structure both by itself and after a learned potential has taken the relaxation's first steps. No distortion of lower symmetry was looked for, except any that an order of spins or orbitals brings, so the crystal may be unstable against one.", "The strongest bonds, judged by their lengths, form separate CoC₂₀H₁₄ groups, and the shortest contact between those is H–H at 2.26 Å. Between atoms other than H it is C–C at 3.47 Å.", "The formation energy is relative to ferromagnetic fcc Co (lower in r²SCAN+rVV10 than its usual form), graphite and H₂ molecules."]}, "run_times": {"relaxation_and_ground_state": ["The learned potential PET-OMat, first guess at the structure, which DFT may not use (70 atoms): 27 s on 4 vCPUs (AMD EPYC).", "r²SCAN+rVV10 single point, 25 runs: from 9 s (70 atoms, 24 k-points, light settings) to 2.0 min (140 atoms, 12 k-points, spin-polarised, light settings) on 16 vCPUs, summing to 15 min.", "r²SCAN+rVV10 relaxation, 6 runs (spin-polarised): from 38 s (70 atoms, 36 k-points, 2 steps) to 4.2 min (140 atoms, 40 k-points, 6 steps) on 16 vCPUs, summing to 11 min.", "r²SCAN+rVV10 single point with band energies, 2 runs (140 atoms, 40 k-points, spin-polarised): 2.9 min (bands at 77 k-points) and 8.8 min (bands at 109 k-points) on 16 vCPUs.", "Together these used 10 vCPU-hours."]}}